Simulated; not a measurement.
{"property": "migration barrier of a dopant or an impurity", "host": "Y2O3", "host_structure": "bixbyite", "guest": "V", "defect": "interstitial V", "charge": 2, "unpaired_electrons": 3, "choice_of_charge": "A rough first look in r²SCAN tried the charges +5, +4, +3 and +2. This one was taken as the lowest of those over part of the gap. It needn't be the stable one at a given Fermi level.", "definition": "The highest point of the lowest path that was found on which the guest can travel without end in at least one direction, counted from the defect's lowest form (a form is a relaxed local minimum), at a fixed charge and spin. As for diffusion in equilibrium, the path needn't pass through that form, though a guest that starts there has to get out of it first. The guest may take a host atom's site while that atom stays beside it (within 3.3 Å for the lowest form, unless the path has a lower one, and about 4.7 Å on the way, or 0.3 Å more in the larger cell). It leaves out the energy to form the defect, and any trapping at others.", "method": "Plane-wave PAW DFT in our DFT code, on the host's r²SCAN lattice, with the supercell fixed and all atoms free. Forms were relaxed from many starts and joined by climbing-image elastic bands, in r²SCAN at 420 eV, in 80 sites with one mean-value k-point. The search then went on from its low forms and hops in 320 sites with the Γ point. In all it took 234 relaxations and 134 bands in r²SCAN. r²SCAN's barrier is from single points on the deciding structures, at 520 eV with one mean-value k-point. HSE06's adds to each of those the change from r²SCAN to HSE06 in the 80-site cell, where both relaxed the forms and the bands. HSE06 had no search of its own. The number of unpaired electrons was held, and a path on which it changes could be lower. A charged cell has a uniform background, and no correction, which would nearly cancel in a barrier. There is no zero-point, thermal, spin–orbit or added dispersion term.", "known_errors": "Against measured barriers of interstitials, r²SCAN missed 13 in covalent semiconductors, mostly silicon, by 0.11 eV on average (at worst 0.75 too low); 5 of H, Li and He in TiO₂, SnO₂ and In₂O₃ by 0.42 eV on average (at worst 1.15 too low); and 10 loosely measured ones, most in nitrides, by 0.43 eV on average (at worst 1.15 too low). HSE06 did about as well. None was of a halogen or in HfO₂, ZrO₂ or Al₂O₃, and a measured barrier can include trapping or be along a harder direction. The search can miss a lower form or path. A second one, with other random starts and twice the effort, moved 3 of 97 barriers by over 0.1 eV. VASP, on the same structures, came within 0.02 eV of 18 r²SCAN barriers of closed-shell defects in hosts with a gap, on average, and 0.11 at worst.", "migration_barrier_eV": {"r2SCAN": 2.34, "HSE06": 2.33}, "r2SCAN_barrier_is_for_travel": "in all three dimensions", "directions": {"about": "These are r²SCAN's as relaxed, and those by extent count from form A. Directions and planes are in the conventional cell, and stand for their equivalents, which together may span more dimensions than one path does. All but the lowest had a lighter search, and so are upper bounds.", "r2SCAN_barriers_by_extent_of_travel_eV": {"in all three dimensions": 2.34}}, "path": {"about": "Structures and energies here are r²SCAN's as relaxed, before the final single points, and energies count from form A. A letter stands for all of a form's copies by symmetry, and a hop may be taken either way. Up to five of the lowest forms are listed, with those on the path. Other atoms than those named may lie well off their sites.", "forms": {"A": {"r2SCAN_energy_eV": 0.0, "is": "V between the sites. Nearest to the guest are 6 O at 2.16 Å."}, "B": {"r2SCAN_energy_eV": 0.42, "is": "V between the sites. Nearest to the guest are 6 O at 2.15 to 2.26 Å."}, "C": {"r2SCAN_energy_eV": 0.83, "is": "V between the sites. Nearest to the guest are 4 O at 2.04 to 2.11 Å and 2 O at 2.34 Å."}, "D": {"r2SCAN_energy_eV": 1.59, "is": "V between the sites, with a displaced Y atom 2.8 Å from it. Nearest to the guest are 3 O at 1.91 Å."}, "E": {"r2SCAN_energy_eV": 2.08, "is": "V 0.8 Å from a site of Y, with a displaced Y atom 2.8 Å from it. Nearest to the guest are 3 O at 1.98 Å and 1 O at 2.24 Å."}}, "hops": [{"hop": 1, "between": ["C", "B"], "largest_moves": "V by 2.3 Å", "r2SCAN_energies_along_it_eV": [0.83, 1.34, 2.34, 1.67, 0.77, 0.42], "is_the_highest": true, "its_moments_or_occupations_change_on_the_way": true}], "a_sequence_of_hops_that_repeats": [1, 1], "at_the_highest_saddle": "Nearest to the guest are 3 O at 1.87 to 1.93 Å.", "r2SCAN_top_of_the_lowest_path_found_that_passes_through_A_as_relaxed_eV": 2.95}, "other_spins_with_energies_over_this_lowest_form": [{"unpaired_electrons": 1, "lowest_form_eV": {"r2SCAN_in_the_smaller_cell": 0.77}, "top_of_its_path_eV": {"r2SCAN_in_the_smaller_cell": 2.85}}], "r2SCAN_as_relaxed_by_sites_in_the_supercell_eV": {"80": 2.4, "320": 2.34, "80, for the larger cell's form and saddle": 2.39}, "structures": {"about": "The cells are the host's r²SCAN ones. The atoms are those within 4.5 Å of the guest, in Å from it, as r²SCAN relaxed them. The saddle needn't lie beside the lowest form.", "space_group": "Ia-3 (206)", "conventional_cell_ang": [[10.609, 0.0, 0.0], [0.0, 10.609, 0.0], [0.0, 0.0, 10.609]], "supercell_ang": [[-10.609, 10.609, 10.609], [10.609, -10.609, 10.609], [10.609, 10.609, -10.609]], "lowest_form": ["V 0.00 0.00 0.00", "O -1.45 -1.23 -1.03", "O 1.45 1.23 1.03", "O -1.03 1.45 -1.23", "O -1.23 1.03 1.45", "O 1.23 -1.03 -1.45", "O 1.03 -1.45 1.23", "Y -2.83 0.32 -0.02", "Y -0.01 2.83 0.32", "Y 0.32 0.01 2.83", "Y 0.02 -2.83 -0.32", "Y -0.32 -0.01 -2.83", "Y 2.83 -0.32 0.01", "O -3.73 -1.29 1.15", "O -1.15 -3.73 1.29", "O -1.29 -1.15 3.73", "O 3.73 1.29 -1.15", "O 1.16 3.73 -1.29", "O 1.29 1.15 -3.73"], "highest_saddle": ["V 0.00 0.00 0.00", "O 1.66 0.69 -0.50", "O -0.32 0.69 1.73", "O -0.78 -1.63 -0.67", "Y -2.30 -0.86 1.14", "Y 0.92 -0.97 -2.42", "Y 0.73 2.61 0.72", "O -0.59 0.66 -2.96", "O 2.07 -2.22 -0.96", "Y 0.68 -3.04 0.68", "O -3.16 0.27 -0.55", "O -0.79 -2.20 2.24", "O -0.68 3.17 -0.94", "O 2.14 -1.76 1.94", "Y 3.37 -0.74 0.34", "Y 0.67 -0.75 3.36", "Y -2.27 1.90 -1.93", "O -3.26 0.72 2.32", "Y 3.00 1.99 -2.00", "O 2.28 0.37 -3.42", "O -0.81 3.60 1.97", "O -0.41 -2.18 -3.57", "Y -1.65 1.97 3.34", "O 2.20 3.60 -0.59", "Y -1.66 -3.40 -2.01", "O 2.08 3.18 2.34"]}, "warnings_in_any_run_including_those_set_aside": {"cutoff_below_recommended": "The cutoff of 420 eV is below the recommended 500 eV.", "changed_orbitals": "An atom's p, d or f electrons moved to other orbitals or atoms between two SCF runs.", "neb_electronic_states": "The barrier may be based on energies from two different electronic states.", "band_order_not_read": "Two electronic states cross at the path's highest point.", "changed_spin": "The magnetic moment of an atom or the cell changed by 0.4 Bohr magnetons between two SCF runs.", "neb_end_point": "The last end point is at least 0.332 eV higher than another geometry on the same side of the energy maximum, so the barrier from this end point is underestimated.", "lost_moment": "An atom or the cell lost its initial magnetic moment.", "barrier_in_doubt": "The barrier may be inaccurate."}, "run_times": ["a first look at one charge, with several r²SCAN relaxations side by side, in our DFT code (81 atoms): 543 s on 16 vCPUs (AMD EPYC).", "a stretch of the search, which is many r²SCAN relaxations and elastic bands, in our DFT code, 11 runs (81 atoms): 3,693 to 9,158 s each on 16 vCPUs (AMD EPYC, Intel Xeon).", "r²SCAN single point, in our DFT code, 6 runs (81 atoms): 20 to 55 s each on 16 vCPUs (AMD EPYC, Intel Xeon).", "a stretch of the search, which is many r²SCAN relaxations and elastic bands, in our DFT code (321 atoms): 5,140 s on 32 vCPUs (AMD EPYC).", "r²SCAN single point, at the higher cutoff and on the finer mesh, in our DFT code, 2 runs (321 atoms): 331 to 451 s each on 16 vCPUs (AMD EPYC).", "relaxations in r²SCAN and then in HSE06, in our DFT code (81 atoms): 174 s on 16 vCPUs (AMD EPYC).", "elastic bands in r²SCAN and then in HSE06, with their ends' relaxations, in our DFT code (81 atoms): 1,237 s on 16 vCPUs (AMD EPYC).", "HSE06 single point, in our DFT code (81 atoms): 196 s on 16 vCPUs (AMD EPYC)."]}